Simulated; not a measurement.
{"formula": "Sn(IO3)4", "space_group": "P-1", "property": "Bader charges", "method": {"name": "r²SCAN+rVV10, with Bader's analysis of the density", "program": "our DFT code", "known_error": "In our tests on over 100 crystals, our DFT code's and VASP's mean charges of an element differed by 0.01 e in the median, and by about 0.3 e at most, in perchlorates, where our DFT code's match a calculation with all the electrons."}, "notes": ["Sites are numbered by element in the order of the structure's list, and are given only where an element's atoms differ by 0.05 e or more.", "A Bader charge is not an oxidation state: in a salt it's usually smaller, and in an alloy it also counts how the atoms share the space.", "Our own script averages the atoms' charges, and gives any maximum of the density on a bond between two like atoms of a non-metal or metalloid to those atoms.", "The values leave out spin–orbit coupling.", "The remaining notes are on the crystal's structure and ground state.", "The gap in r²SCAN+rVV10 is typically 20 to 30% too narrow, by our tests."], "values": {"mean_charges_e": {"Sn": 2.66, "I": 2.75, "O": -1.14}, "charges_of_unlike_sites_e": {"O1": -1.13, "O2": -1.14, "O3": -1.21, "O4": -1.13, "O5": -1.15, "O6": -1.06}, "mean_basin_volumes_Å3": {"Sn": 9.9, "I": 15.8, "O": 15.7}}, "structure": {"cell": {"a": 5.054, "b": 6.196, "c": 8.338, "alpha": 88.43, "beta": 88.81, "gamma": 89.26}, "sites": [["Sn", "1a", 0, 0, 0], ["I", "2i", 0.0142, 0.2946, 0.6544], ["I", "2i", 0.4969, 0.2293, 0.2598], ["O", "2i", 0.1435, 0.2515, 0.8605], ["O", "2i", 0.1585, 0.563, 0.6209], ["O", "2i", 0.2143, 0.0563, 0.2], ["O", "2i", 0.2672, 0.1377, 0.5533], ["O", "2i", 0.3057, 0.7996, 0.9261], ["O", "2i", 0.3479, 0.4818, 0.2094]], "relaxed_in": "r²SCAN+rVV10", "starting_structure": "a measured one from the Crystallography Open Database"}, "ground_state": {"method": "r²SCAN+rVV10", "program": "our DFT code", "energy_above_hull_meV_per_atom": 4, "magnetic_order": "none"}, "run_times": {"this_property": ["Our DFT code, r²SCAN+rVV10 single point with Bader charges (17 atoms, 144 k-points): 18 s on 16 vCPUs (AMD EPYC)."]}}